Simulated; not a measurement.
{"formula": "CaMgSi", "space_group": "P-62m", "property": "refractive index and optical absorption", "method": {"name": "r²SCAN by independent particles, moved to HSE06's gap, without excitons, local fields, phonons or spin–orbit coupling", "program": "dft"}, "notes": ["Optical spectrum by independent particles, in the DFT code with r²SCAN, without excitons, local fields, phonons or spin–orbit coupling. Every transition is moved up by 0.21 eV, which makes the least direct gap 0.33 eV, as in HSE06. That is also its band gap."], "caution": "Some of these results are doubtful; see the notes after them.", "structure": {"cell": {"a": 7.273, "c": 4.456}, "sites": [["Ca", "3f", 0.4235, 0, 0], ["Mg", "3g", 0.7486, 0, 0.5], ["Si", "1a", 0, 0, 0], ["Si", "2d", "1/3", "2/3", 0.5]], "relaxed_in": "r²SCAN", "starting_structure": "a calculated one from the Open Quantum Materials Database"}, "values": {"refractive_index_at_589_nm": null, "onset_of_direct_absorption_at_1_per_μm_eV": null}, "ground_state": {"method": "r²SCAN", "program": "dft", "energy_above_hull_meV_per_atom": 13, "magnetic_order": "none"}, "notes_on_the_results": {"notes": ["The unshifted direct gap is under 0.15 eV. The dipoles grow as one over that gap, and a shift doesn't shrink them, so the absorption near the edge can be far too high. So none of the figures in these notes is given as a value.", "The transition across r²SCAN's least direct gap, at Γ, is weak: its Kane energy 2|p|²/m is 0.09 eV, as a mean over polarisations (0.00 across c and 0.26 along c). The first one at that point whose mean Kane energy is 1 eV or more lies 1.51 eV higher.", "Averaged over polarisations, absorption reaches 1 per μm (10⁴ cm⁻¹) at 1.18 eV, which is 0.85 eV above the band gap of 0.33 eV, and 10 per μm at 1.78 eV. At 589 nm (2.10 eV) it is 71 per μm. Direct absorption that is under 1 per μm, but can still matter in a thick piece, begins at the least direct gap of 0.33 eV.", "Some polarisation reaches 1 per μm at 0.48 eV, and at 1.39 eV all of them do, a spread of 0.91 eV. By axis, it is first reached at 1.39 eV across c and 0.48 eV along c. In between, the strongest absorption falls back to 1.7 per μm, at 1.38 eV.", "Up to 7 eV, the mean ε₂, smoothed by 0.1 eV, has peaks of 0.94 at 0.7 eV and 37 at 2.2 eV.", "With the ions held, the mean permittivity is 16.74 in the static limit, for a long-wave index of 4.09 and a birefringence of 0.092. At 589 nm the mean refractive index is 6.04 (6.25 across c and 5.76 along c), with a birefringence of 0.482. That photon's energy lies above the direct gap, so the index there is the real part of a complex one, and can change fast with the wavelength. The mean index doesn't rise from 656 nm to 486, where it is 6.52 and 3.87, so it has no Abbe number.", "Sunlight (AM1.5G) offers 68.2 mA/cm² above the band gap of 0.33 eV, of which a film 500 nm thick on a mirror, with no reflection at its front, absorbs 51.4. With only the radiative loss of a perfect absorber with that gap, the film's efficiency would be 4.7%.", "The shift exceeds the gap that it corrects, so the strength of the absorption near the edge is uncertain.", "The remaining notes are on the crystal's structure and ground state.", "The crystal lies 13 meV per atom above another structure of this formula, a measured one (COD 4000954) in space group Pnma.", "In r²SCAN, a gap as narrow as this crystal's is often half the real one, or less."], "on_the_method": {"known_error": "Our tests don't cover a spectrum that fails its checks."}}, "run_times": {"this_property": ["HSE06 single point with band energies, 3 runs (9 atoms, 96 k-points): from 18 s (bands at 2 k-points) to 30 s (bands at 3 k-points) on 16 vCPUs (AMD EPYC), summing to 76 s.", "r²SCAN single point with independent-particle optics (9 atoms, 200 k-points, 90 bands, k·p interpolation between the k-points): 42 s on 4 vCPUs (AMD EPYC).", "r²SCAN single point with independent-particle optics (9 atoms, 200 k-points, 1 k-point for the optics, 27 empty bands): 15 s on 4 vCPUs (AMD EPYC).", "Together these used 24 vCPU-minutes."]}}